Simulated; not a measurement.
{"formula": "Sc3Bi2Te", "space_group": "Fddd", "property": "plasma frequency and Fermi velocity", "method": {"name": "r²SCAN+rVV10", "program": "The DFT code and BoltzTraP2 26.3.1", "known_error": "In our tests on 28 metals, its plasma frequencies missed the measured ones by 13% in the median and were mostly too high, most of all in the magnets Fe and FeSn, at 1.7 and 2.6 times the measured."}, "notes": ["BoltzTraP2 interpolated the bands from 1105 irreducible k-points. The sums over the Fermi surface are at 300 K, without spin–orbit coupling. The plasma frequency is Drude's, unscreened. All electrons are taken to have one mean free path λ, which isn't calculated. Correlations that make electrons heavier are left out."], "structure": {"origin_choice": 2, "cell": {"a": 8.401, "b": 11.889, "c": 25.231}, "sites": [["Sc", "16e", 0.3729, 0.125, 0.125], ["Sc", "32h", 0.1261, 0.3737, 0.0421], ["Bi", "16g", 0.125, 0.125, 0.0414], ["Bi", "16g", 0.125, 0.125, 0.3753], ["Te", "16g", 0.125, 0.125, 0.5418]], "relaxed_in": "r²SCAN+rVV10", "starting_structure": "a calculated one from the Alexandria database"}, "values": {"plasma_frequency_eV": 3.34, "rms_fermi_velocity_1e5_m_per_s": 5.38, "resistivity_times_mean_free_path_1e-16_ohm_m2": 24.6, "lowest_plasma_frequency_eV": 3.19, "highest_plasma_frequency_eV": 3.5, "resistivity_times_mean_free_path_along_best_axis_1e-16_ohm_m2": 22.3, "resistivity_times_mean_free_path_along_worst_axis_1e-16_ohm_m2": 27.4}, "ground_state": {"method": "r²SCAN+rVV10", "program": "dft", "energy_above_hull_meV_per_atom": 20, "magnetic_order": "none"}, "notes_on_the_results": {"notes": ["The plasma frequency is 3.50 eV along b, 3.31 along a and 3.19 along c, with a root mean square of 3.34. On their own k-mesh, these sums have 0.39 states per eV and atom at the Fermi level.", "The resistivity times λ is 22.3 × 10⁻¹⁶ Ω m² along b, 24.5 along a and 27.4 along c, with a harmonic mean of 24.6."]}, "run_times": {"this_property": ["r²SCAN+rVV10 single point with band energies, 10 runs (24 atoms, 96 k-points): from 21 s (bands at 30 k-points) to 2.0 min (bands at 553 k-points) on 16 vCPUs (AMD EPYC), summing to 13 min.", "BoltzTraP2, band interpolation and Boltzmann transport, 5 runs (24 atoms, 10 bands): from 3 s (30 irreducible k-points) to 9 s (1,105 irreducible k-points) on 4 vCPUs (AMD EPYC), summing to 22 s.", "Together these used 3.6 vCPU-hours."]}}